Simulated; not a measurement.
{"formula": "RbCeCo2Cl8", "space_group": "R-3", "property": "magnetic ground state among collinear orders", "method": {"name": "r²SCAN+U+rVV10 (U = 2.3 eV on Co)", "program": "dft", "known_error": "On oxides and halides with a U in our tests, it told rightly whether a magnet has a net moment or is an antiferromagnet in 158 of 184, missed measured ordered moments by 0.3 μB on average, and gave an order to 10 of 11 that really have none."}, "notes": ["The moments are spins alone, and a site's is that within a sphere whose radius is about 0.4 of its atom's shortest bond.", "A label such as Cl1 counts that element's sites, in the structure's order.", "r²SCAN leaves the 4f electron of trivalent Ce at the Fermi level, which can make an insulator a metal. A partly filled 4f shell has several states in r²SCAN, and a calculation can end in one that is up to 0.1 eV per atom above the lowest.", "Beside the open 4f shell of trivalent Ce, Eu or Yb, the gap in r²SCAN+U+rVV10 usually opens at the 4f levels, and was 4 to 8 times too narrow in our tests on five oxides.", "The moment on Ce is the spin alone, without the orbital moment, which opposes the spin and is usually larger."], "caution": "Some of these results are doubtful; see the notes after them.", "structure": {"cell": {"a": 6.432, "c": 27.431}, "sites": [["Rb", "3a", 0, 0, 0], ["Ce", "3b", 0, 0, 0.5], ["Co", "6c", 0, 0, 0.2545], ["Cl", "6c", 0, 0, 0.3347], ["Cl", "18f", -0.0124, 0.3453, 0.4417]], "relaxed_in": "r²SCAN+U+rVV10 (U = 2.3 eV on Co)", "starting_structure": "a calculated one from the Alexandria database"}, "values": {"magnetic_order": "ferromagnetic", "kind_of_order_is_decided_in_this_method": false, "net_moment_μB_per_formula_unit": 7.0, "magnetisation_T": 0.25, "site_moments_μB": {"Ce": 1.01, "Co": 2.55, "Cl1": 0.06, "Cl2": 0.03}, "list_of_orders": [{"order": "spins opposed in all of the Co–Co pairs at 5.70 Å, none at 6.08 Å and none of the Ce–Co pairs at 4.43 Å", "energy_meV_per_magnetic_atom": -0.5}, {"order": "parallel spins", "energy_meV_per_magnetic_atom": 0}, {"order": "spins opposed in 2/3 of the Co–Co pairs at 5.70 Å, 2/3 at 6.08 Å and 1/3 of the Ce–Co pairs at 4.43 Å", "energy_meV_per_magnetic_atom": 0.6}, {"order": "Ce opposed to Co (spins opposed in none of the Co–Co pairs at 5.70 Å, none at 6.08 Å and all of the Ce–Co pairs at 4.43 Å)", "energy_meV_per_magnetic_atom": 2.4}]}, "ground_state": {"method": "r²SCAN+U+rVV10", "program": "dft", "energy_above_hull_meV_per_atom": 85}, "notes_on_the_results": {"notes": ["By their coarse meshes of k-points, the list's energies can be several meV off.", "The magnetic order is undecided, since the lowest states are too close to rank with confidence. One of them has opposed spins and no net moment, and the values are for another.", "This is the lowest state found from 18 collinear starts. The list's distances and energies, per Ce or Co atom, are from rougher runs with fewer k-points, on the structure relaxed from parallel spins. With the full k-points, and relaxed only where that promised a gain, the best other state lies within 0.1 meV per Ce or Co atom of it. The list leaves out further states, from +0.7 up.", "The electrons with a U may settle in several states, and this is the lowest that a search found in this cell."]}}